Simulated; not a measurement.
{"formula": "SrB4Se7", "space_group": "Pmn2_1", "property": "effective masses", "method": {"name": "r²SCAN without spin–orbit coupling or phonons, as the bare bands' conductivity masses, averaged over each edge's carriers at 300 K", "program": "The DFT code and BoltzTraP2 26.3.1", "known_error": "In our tests against HSE06 with spin–orbit coupling, r²SCAN's mean masses were 8% off for the electrons of 12 semiconductors and 13% off for the holes of nine, which were mostly too light."}, "notes": ["A carrier's mass is the harmonic mean over directions.", "The distance to the next band is the least at one k-point, among the states within 0.1 eV of the edge.", "Coordinates of k are in the reciprocal axes of the conventional cell.", "The remaining notes are on the crystal's structure and ground state.", "The gap in r²SCAN is typically 20 to 30% too narrow, by our tests."], "structure": {"cell": {"a": 14.033, "b": 5.852, "c": 5.651}, "sites": [["Sr", "2a", 0, 0.1827, 0], ["B", "4b", 0.1233, 0.6714, 0.3866], ["B", "4b", 0.2479, 0.1746, 0.404], ["Se", "2a", 0, 0.8257, 0.5067], ["Se", "4b", 0.1227, 0.3334, 0.483], ["Se", "4b", 0.1237, 0.7122, 0.024], ["Se", "4b", 0.2429, 0.8363, 0.524]], "relaxed_in": "r²SCAN", "starting_structure": "a calculated one from the Alexandria database"}, "values": {"electron_mass_mₑ": 0.63, "electron_masses_by_direction_mₑ": {"along a": 0.37, "along c": 0.72, "along b": 1.6}, "electron_density_of_states_mass_mₑ": 1.4, "effective_density_of_conduction_states_at_300_K_per_cm3": 4.4e+19, "conduction_bottom_at": "near k = (0, 0.5, 0.4)", "distance_to_the_next_conduction_band_eV": 0.0, "hole_mass_mₑ": 1.6, "hole_masses_by_direction_mₑ": {"along b": 1.0, "along c": 1.4, "along a": 7.7}, "hole_density_of_states_mass_mₑ": 3.7, "effective_density_of_valence_states_at_300_K_per_cm3": 1.8e+20, "valence_top_at": "Γ", "distance_to_the_next_valence_band_eV": 0.0}, "ground_state": {"method": "r²SCAN", "program": "dft", "energy_above_hull_meV_per_atom": 40, "magnetic_order": "none"}, "run_times": {"this_property": ["r²SCAN single point with band energies, 6 runs (24 atoms, 18 k-points): from 17 s (bands at 33 k-points) to 2.1 min (bands at 320 k-points) on 16 vCPUs (AMD EPYC), summing to 8.6 min.", "r²SCAN single point with band energies (24 atoms, 18 k-points, bands at 1 k-point): 19 s on 4 vCPUs (AMD EPYC).", "BoltzTraP2, band interpolation and Boltzmann transport (24 atoms, 10 bands, 687 irreducible k-points): 20 s on 4 vCPUs (AMD EPYC).", "Together these used 2.3 vCPU-hours."]}}